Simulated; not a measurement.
{"formula": "NaLiRuCl6", "space_group": "P-31c", "property": "orbital make-up of the electronic states", "method": {"name": "r²SCAN, with Löwdin's projections of the states", "program": "our DFT code", "known_error": "In our tests on 61 crystals, our DFT code and VASP agreed within 0.05 eV on a centre and 1 point on a share nine times in ten, but another choice of orbitals often changes a share by 10 to 60% of itself, and typically moves a centre by 0.1 eV, or by 0.3 for an early metal's d and 0.7 for a metal's p."}, "notes": ["Our DFT code projects the states on free atoms' orbitals, made orthogonal by Löwdin's method, and our own script averages over energy, so counts and shares are approximate.", "A shell's centre is the mean energy of the middle 80% of its filled states, over all its element's atoms, and its marks are the means around their 10% and 90% points. Its count includes its share of the bonds, so a formally empty shell has one too.", "Energies are from the valence-band top, and states are counted down to −12 eV, or −17 for Cl 3p. A shell may have gaps between its marks, so its centre is a mean and needn't be a level. Weight in a distant band can pull a mark far out, and the centre too.", "The shares of the highest filled and the lowest empty state are means over any states that are degenerate with them. Those within 0.3 eV can differ, since a flatter band nearby can outweigh that state.", "The rest of the states lies in shells that aren't named, such as most elements' outer s, or in no orbital, as between the atoms. Most metals' empty p shells aren't projected on, so their neighbours' counts and shares take in part of that weight.", "The remaining notes are on the crystal's structure and ground state.", "r²SCAN can choose the wrong magnetic order, or give one to a crystal that really has none."], "caution": "The crystal's structure or ground state is in some doubt; see the notes after the results.", "structure": {"cell": {"a": 6.315, "c": 11.975}, "sites": [["Na", "2b", 0, 0, 0], ["Li", "2c", "1/3", "2/3", 0.25], ["Ru", "2d", "2/3", "1/3", 0.25], ["Cl", "12i", 0.0233, 0.3717, 0.6373]], "relaxed_in": "r²SCAN", "starting_structure": "a calculated one from the Alexandria database"}, "values": {"filled_shells": {"Ru 4d": {"electrons_per_atom": 6.2, "centre_eV": -3.43, "lower_mark_eV": -5.1, "upper_mark_eV": -0.4}, "Cl 3p": {"electrons_per_atom": 5.4, "centre_eV": -2.71, "lower_mark_eV": -4.7, "upper_mark_eV": -1.3}}, "shares_within_0.3_eV_of_the_valence_band_top_percent": {"Ru 4d": 61, "Cl 3p": 37, "the rest": 2}, "shares_within_0.3_eV_of_the_conduction_band_bottom_percent": {"Ru 4d": 69, "Cl 3p": 29, "the rest": 2}, "shares_of_the_highest_filled_state_percent": {"Ru 4d": 59, "Cl 3p": 40, "the rest": 1}, "shares_of_the_lowest_empty_state_percent": {"Ru 4d": 71, "Cl 3p": 26, "the rest": 3}}, "ground_state": {"method": "r²SCAN", "program": "our DFT code", "energy_above_hull_meV_per_atom": 15, "magnetic_order": "antiferromagnetic"}, "notes_on_the_results": {"notes": ["The remaining notes are on the crystal's structure and ground state.", "A distortion to a lower symmetry strains the crystal by up to 0.3% and shifts atoms by up to 0.02 Å, which is averaged out in the structure that is given.", "Without a U, the gap in r²SCAN of a compound with moments on an open d shell can be several times too narrow.", "The ground state leaves out spin–orbit coupling, which is strong on Ru, and can change or remove the moments, and with them the order and any gap."]}, "run_times": {"this_property": ["Our DFT code, r²SCAN single point with density of states (36 atoms, 45 k-points, 270-point k-mesh for the density of states, spin-polarised): 8.9 min on 16 vCPUs (Intel Xeon)."]}}